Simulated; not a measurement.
{"formula": "C3H4N6O4", "space_group": "Pna2_1", "property": "spin–orbit splittings at the band edges", "method": {"name": "r²SCAN with spin–orbit coupling", "program": "dft", "known_error": "In our tests on 11 semiconductors with no atom heavier than tellurium, r²SCAN's split-off energies were typically 5% under the measured ones (in Carrier and Wei, arXiv:cond-mat/0403409), while its gaps are usually too narrow, and its spin splittings have had only one test against measurement (Sakano et al., arXiv:1205.3005)."}, "notes": ["The bands, and so the gap, were made self-consistent with spin–orbit coupling, with no atom moved.", "Coordinates of k are in the reciprocal axes of the conventional cell."], "caution": "The crystal's structure or ground state is in some doubt; see the notes after the results.", "structure": {"cell": {"a": 12.544, "b": 9.751, "c": 5.098}, "sites": [["C", "4a", 0.1351, 0.1112, 0], ["C", "4a", 0.1438, 0.2727, 0.302], ["C", "4a", 0.2264, 0.1741, 0.3227], ["H", "4a", 0.0105, 0.327, 0.8102], ["H", "4a", 0.0662, 0.7625, 0.5039], ["H", "4a", 0.0593, 0.4407, 0.3716], ["H", "4a", 0.1761, 0.4272, 0.5524], ["O", "4a", 0.0238, 0.0853, 0.6545], ["O", "4a", 0.125, 0.5819, 0.0075], ["O", "4a", 0.1467, 0.9309, 0.7203], ["O", "4a", 0.2007, 0.7597, 0.191], ["N", "4a", -0.0026, 0.3027, 0.0022], ["N", "4a", 0.0864, 0.2301, 0.0902], ["N", "4a", 0.0997, 0.0375, 0.7787], ["N", "4a", 0.1174, 0.38, 0.4468], ["N", "4a", 0.1947, 0.6712, 0.0165], ["N", "4a", 0.2188, 0.077, 0.1368]], "relaxed_in": "r²SCAN+rVV10", "starting_structure": "a measured one from the Crystallography Open Database"}, "values": {"r²SCAN_gap_without_the_coupling_eV": 1.67, "r²SCAN_gap_with_the_coupling_eV": 1.67, "valence_top_at": "Γ", "conduction_bottom_at": "near k = (0.5, 0.5, 0.35)", "valence_spin_splitting_meV": 0, "valence_spin_splitting_coefficient_α_eV_Å": "under 0.05", "conduction_spin_splitting_meV": 0}, "ground_state": {"method": "r²SCAN+rVV10", "program": "dft", "energy_above_hull_meV_per_atom": 553, "magnetic_order": "none"}, "notes_on_the_results": {"notes": ["Without the coupling, neither edge is a threefold level that lies clear of the other bands, so no split-off energy is given.", "Spins at the valence edge: the band's two branches lie within 1 meV of each other. Near Γ they have no splitting that is linear in k, or one with a coefficient under 0.05 eV Å.", "Spins at the conduction edge: the band's two branches lie within 1 meV of each other. The edge lies 0.180 Å⁻¹ from the zone-boundary point k = (0.5, 0.5, 0.5), where time reversal makes them meet, and 45 meV lower than the band there. That is more than the splitting, so the edge has been moved by something else, and no linear coefficient describes it.", "The remaining notes are on the crystal's structure and ground state.", "In our tests on crystals of molecules, so narrow a gap in r²SCAN+rVV10 was typically 25 to 40% narrower than HSE06's, which may itself be too narrow."]}, "run_times": {"this_property": ["r²SCAN single point (68 atoms, 16 k-points): 39 s on 4 vCPUs (Intel Xeon).", "r²SCAN single point (68 atoms, 72 k-points): 40 s on 16 vCPUs (Intel Xeon).", "r²SCAN single point with band energies, 3 runs (68 atoms, 16 k-points): from 20 s (bands at 10 k-points) to 66 s (bands at 43 k-points) on 16 vCPUs (Intel Xeon), summing to 1.9 min.", "r²SCAN+SOC single point with band energies (68 atoms, 16 k-points, with a search for the band edges over many further k-points): 3.9 min on 16 vCPUs (Intel Xeon).", "Together these used 1.8 vCPU-hours."]}}